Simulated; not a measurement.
{"material": "amorphous Fe₇₆Co₁₄B₁₀", "nominal_atomic_percent": {"B": 10.0, "Co": 14.0, "Fe": 76.0}, "how_its_cells_were_made": "The learned potential PET-OMat-S 1.0 cooled 4 melts of about 100 atoms (starting temperature 2600 to 2800 K) at 70 to 77 K/ps, with its pressure corrected to DFT's, to 45% of their starting temperature, and then to 300 K in a few ps. VASP, in r²SCAN at one k-point, with collinear spin from a ferromagnetic start, then relaxed each glass's atoms and volume at 0 K. So fast a quench leaves more disorder than a real glass has, and the composition may really crystallise or unmix.", "cell": "Number 1 of 4. One cell's values scatter about the glass's.", "atoms_in_the_cell": {"B": 10, "Co": 14, "Fe": 76}, "structure": {"method": "A learned potential's quench, relaxed in r²SCAN by VASP.", "cubic_cell_side_angstrom": 10.398, "positions_angstrom": {"B": [[8.41, 10.26, 6.14], [10.35, 7.39, 10.38], [8.72, 2.83, 4.42], [0.72, 5.67, 6.42], [2.21, 3.13, 5.45], [8.02, 6.12, 7.46], [2.48, 0.02, 6.95], [8.86, 8.98, 5.02], [6.98, 8.59, 2.64], [1.72, 3.94, 3.87]], "Co": [[2.17, 5.95, 8.08], [7.19, 6.19, 1.33], [6.0, 2.68, 5.92], [3.21, 8.67, 1.07], [8.39, 7.4, 3.61], [7.82, 3.94, 1.59], [1.21, 7.16, 1.61], [1.85, 9.97, 2.64], [1.2, 10.05, 8.49], [0.44, 9.33, 0.83], [6.66, 3.04, 3.77], [1.9, 2.37, 1.63], [5.71, 2.28, 1.7], [6.48, 6.89, 8.51]], "Fe": [[6.79, 6.65, 5.84], [1.81, 8.04, 9.59], [9.4, 6.77, 5.7], [3.85, 4.22, 8.96], [8.57, 6.9, 9.45], [5.02, 2.27, 7.99], [2.86, 8.4, 7.36], [5.5, 8.45, 7.09], [8.19, 5.03, 3.74], [6.43, 0.4, 6.91], [8.33, 1.88, 2.46], [4.15, 9.67, 5.66], [6.1, 8.15, 0.83], [3.84, 3.97, 1.12], [0.97, 1.51, 6.46], [0.08, 1.08, 10.01], [3.93, 3.15, 3.87], [2.33, 0.33, 0.18], [8.25, 2.16, 10.36], [6.45, 0.21, 2.39], [7.89, 4.33, 6.01], [7.47, 2.72, 8.08], [6.03, 3.42, 10.06], [1.77, 1.78, 3.97], [1.52, 4.74, 1.78], [6.77, 9.17, 9.11], [3.56, 1.55, 6.03], [4.37, 6.22, 7.23], [6.36, 1.05, 9.51], [10.19, 3.42, 3.04], [0.04, 0.97, 2.01], [0.18, 8.47, 3.72], [1.56, 7.45, 5.65], [2.52, 1.74, 8.33], [2.45, 5.21, 5.43], [4.35, 7.33, 5.08], [9.64, 4.97, 7.65], [3.33, 5.43, 3.32], [2.81, 5.98, 0.04], [7.56, 0.99, 4.61], [4.05, 1.92, 10.22], [3.9, 3.84, 6.6], [5.67, 4.69, 2.45], [1.95, 9.92, 4.95], [0.06, 3.81, 5.38], [8.22, 4.6, 9.67], [1.84, 3.43, 9.92], [6.13, 4.66, 7.72], [9.59, 5.74, 1.6], [0.02, 9.38, 6.44], [0.54, 5.83, 3.89], [2.61, 7.75, 3.46], [0.4, 5.43, 9.77], [6.06, 6.88, 3.42], [8.88, 1.96, 6.35], [8.63, 0.53, 8.28], [4.36, 7.89, 9.41], [5.15, 1.02, 4.3], [8.14, 8.42, 7.15], [10.03, 0.73, 4.48], [5.38, 4.93, 4.98], [4.94, 10.13, 0.42], [9.99, 2.85, 8.54], [10.1, 3.38, 0.69], [4.23, 10.28, 8.38], [1.54, 3.82, 7.4], [9.56, 9.02, 9.26], [5.44, 5.67, 10.16], [6.66, 9.08, 4.8], [8.16, 10.24, 0.54], [0.22, 7.36, 7.83], [8.81, 8.05, 1.26], [4.7, 9.07, 3.06], [4.37, 6.73, 1.7], [3.75, 0.95, 2.28], [8.66, 9.78, 2.97]]}}, "density": {"method": "The volume that VASP's r²SCAN gave after the learned potential's quench.", "known_error": "Against 31 measured amorphous metals it was 3% high on average, and its root-mean-square error in a change was 9%.", "g_per_cm3": 7.65}}